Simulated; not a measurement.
{"formula": "Fe2Pt9Ga", "space_group": "P4/mmm", "property": "orbital make-up of the electronic states", "method": {"name": "r²SCAN, with Löwdin's projections of the states", "program": "our DFT code", "known_error": "In our tests on 61 crystals, our DFT code and VASP agreed within 0.05 eV on a centre and 1 point on a share nine times in ten, but another choice of orbitals often changes a share by 10 to 60% of itself, and typically moves a centre by 0.1 eV, or by 0.3 for an early metal's d and 0.7 for a metal's p."}, "notes": ["Our DFT code projects the states on free atoms' orbitals, made orthogonal by Löwdin's method, and our own script averages over energy, so counts and shares are approximate.", "A shell's centre is the mean energy of the middle 80% of its filled states, over all its element's atoms, and its marks are the means around their 10% and 90% points. Its count includes its share of the bonds, so a formally empty shell has one too.", "Energies are from the Fermi level, and states are counted down to −12 eV, or −17 for Ga 4s and Ga 4p. A shell may have gaps between its marks, so its centre is a mean and needn't be a level. Weight in a distant band can pull a mark far out, and the centre too.", "Densities of states are of both spins, and are converged to about 5%, except beside narrow peaks and in dips. Those at the Fermi level are averaged over about 0.1 eV, so beside a steep edge they take in its tail.", "The rest of the states lies in shells that aren't named, such as most elements' outer s, or in no orbital, as between the atoms. Most metals' empty p shells aren't projected on, so their neighbours' counts and shares take in part of that weight.", "These states are calculated without spin–orbit coupling, which would split Pt 5d.", "The remaining notes are on the crystal's structure and ground state.", "r²SCAN puts the magnetic metals Cr, Fe and Co too low in energy beside many of their compounds, so one that has been made can seem unstable, most of all where that element is among its competing phases.", "r²SCAN can give a metal moments that are too large, or that the real one lacks, and can choose the wrong order."], "caution": "The crystal's structure or ground state is in some doubt; see the notes after the results.", "values": {"filled_shells": {"Fe 3d": {"electrons_per_atom": 6.3, "centre_eV": -4.24, "lower_mark_eV": -6.2, "upper_mark_eV": -1.4}, "Pt 5d": {"electrons_per_atom": 9.0, "centre_eV": -3.61, "lower_mark_eV": -6.2, "upper_mark_eV": -1.1}, "Ga 4s": {"electrons_per_atom": 1.3, "centre_eV": -6.98, "lower_mark_eV": -9.9, "upper_mark_eV": -0.8}, "Ga 4p": {"electrons_per_atom": 2.2, "centre_eV": -5.02, "lower_mark_eV": -8.0, "upper_mark_eV": -1.7}}, "states_at_the_fermi_level_per_eV_per_atom": 0.69, "mean_states_per_eV_per_atom_in_ranges_from_the_fermi_level": {"−1.5 to 0 eV": 0.83, "−0.3 to 0 eV": 0.66, "0 to 0.3 eV": 0.59, "0 to 1.5 eV": 0.72}, "shares_at_the_fermi_level_percent": {"Pt 5d": 83, "Fe 3d": 8, "Ga 4p": 1, "Ga 4s": 1, "the rest": 7}, "states_at_the_fermi_level_per_eV_per_atom_of_its_element": {"Fe 3d": 0.32, "Pt 5d": 0.77, "Ga 4s": 0.048, "Ga 4p": 0.084}}, "structure": {"cell": {"a": 3.885, "c": 11.723}, "sites": [["Fe", "2g", 0, 0, 0.3332], ["Pt", "1c", 0.5, 0.5, 0], ["Pt", "2e", 0, 0.5, 0.5], ["Pt", "2h", 0.5, 0.5, 0.3339], ["Pt", "4i", 0, 0.5, 0.169], ["Ga", "1a", 0, 0, 0]], "relaxed_in": "r²SCAN", "starting_structure": "a calculated one from the Alexandria database"}, "ground_state": {"method": "r²SCAN", "program": "our DFT code", "energy_above_hull_meV_per_atom": 6, "magnetic_order": "antiferromagnetic"}, "notes_on_the_results": {"notes": ["Within 1.5 eV of the Fermi level the density of states, per eV and atom and averaged over about 0.1 eV, is highest (1.39) at +0.70 eV. It stays above half of that from +0.53 to +1.08 eV. Within 1.5 eV of the Fermi level it is lowest (0.29) at the upper end of that range.", "The remaining notes are on the crystal's structure and ground state.", "In its magnetic order, a distortion strains the crystal by up to 0.4%, which is averaged out in the structure that is given."]}, "run_times": {"this_property": ["Our DFT code, r²SCAN single point with density of states (24 atoms, 225 k-points, 1,377-point k-mesh for the density of states, spin-polarised): 16 min on 16 vCPUs (AMD EPYC)."]}}